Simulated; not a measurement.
{"material": "amorphous Zr₀.₈La₀.₂O₁.₆₃N₀.₁₈ on GaN", "family": "amorphous insulators on GaN and silicon carbide", "design": {"channel": "GaN", "host": "Zr", "guest": "La", "share": 0.2, "nitrogen": 0.1}, "what": "one cell of amorphous Zr₀.₈La₀.₂O₁.₆₃N₀.₁₈", "formula": "La7Zr28N7O56", "method": "Quenched from the melt with the learned potential PET-MAD, which also gave the vibrations, and relaxed with its cell in r²SCAN (our DFT code). The gap with vibrations is from one snapshot, so its difference from the gap at rest is noisy. A gap is at Γ. It passes over one filled level for every 20 anions, and up to as many empty ones that are spread over fewer than ten atoms. The optical permittivity is from r²SCAN in VASP.", "check_against_measurements": {"summary": "Barriers for holes were compared with 18 photoemission values from three groups, mostly of simple oxides on GaN. A change of insulator within one group's values was 0.63 eV off, against 1.03 eV for predicting no change, but among the metal oxides alone it was hardly better than predicting no change. Barriers for electrons failed the same check (1.6 eV off, no better than no change), and oxynitrides, the interface's own dipole and the other properties are unchecked.", "properties": {"barrier for holes": {"bar": "missed, with an error in a change of 0.63 eV, where 0.5 was allowed and predicting no change gives 1.03", "least_change_taken_as_resolved": "0.65 eV"}}, "failed": {"barrier for electrons": "an error in a change of 1.63 eV, against a bar of 0.50 and 1.60 for predicting no change"}}, "known_limit": "Against 12 measured cases on GaN and SiC, ten of this method's conduction edges were within about 0.8 eV, as often high as low. MgO's was about 3 eV too low, and that of an oxide of Al and Ti 1.5 eV too high. So a change in the barrier for electrons between insulators was no better than predicting none.", "caveats": ["By our own rule, a cell is partly crystallised if its cations' strongest Bragg peak is over half a perfect crystal's. Glassy ones have 0.15 to 0.4 of it, and some lie between.", "The hybrid's gaps of these glasses can miss those of real films by about 2 eV either way. Silica's is 9.9 eV against a measured 8.9 (Afanas'ev and Stesmans, 2000), and MgO's barriers on GaN are 2.3 eV for holes and 0.1 for electrons, against a measured 1.2 and 2.8 (Supardan and colleagues, 2019)."], "quench_ps": 13.8, "partly_crystallised": false, "density_g_cm3": 5.368, "optical_permittivity_zz": 4.752, "gap_ev": {"r2scan": 3.627, "hse06": 4.52, "dielectric_dependent_pbe0": 4.944, "dielectric_dependent_pbe0_with_vibrations": 4.59}, "cations": {"La": {"anions_around": 6.857, "median_bond_angstrom": 2.5}, "Zr": {"anions_around": 6.143, "median_bond_angstrom": 2.125}}, "largest_force_left_ev_angstrom": 0.045, "structure_from_learned_potential": {"lattice_angstrom": [[11.154, 0.0, 0.0], [0.0, 11.154, 0.0], [0.0, 0.0, 11.154]], "sites_fractional": [["N", 0.4738, 0.3138, 0.7153], ["Zr", 0.1488, 0.4752, 0.0281], ["Zr", 0.5153, 0.5615, 0.3769], ["Zr", 0.0499, 0.405, 0.3852], ["O", 0.9351, 0.4749, 0.6575], ["O", 0.959, 0.113, 0.0171], ["O", 0.8421, 0.9068, 0.6535], ["Zr", 0.2408, 0.6151, 0.2813], ["La", 0.3585, 0.9362, 0.1454], ["Zr", 0.4599, 0.535, 0.0757], ["O", 0.0112, 0.8319, 0.4105], ["O", 0.1446, 0.6383, 0.9012], ["Zr", 0.5322, 0.3263, 0.5392], ["Zr", 0.4877, 0.8398, 0.4884], ["O", 0.893, 0.5529, 0.3835], ["O", 0.8754, 0.6865, 0.8326], ["O", 0.7446, 0.8929, 0.9124], ["O", 0.2604, 0.6206, 0.0914], ["Zr", 0.0321, 0.1936, 0.1977], ["O", 0.7842, 0.6644, 0.6032], ["Zr", 0.9321, 0.2764, 0.9375], ["La", 0.8098, 0.7993, 0.4383], ["O", 0.3637, 0.8276, 0.6245], ["O", 0.8282, 0.2993, 0.7888], ["N", 0.5421, 0.211, 0.944], ["Zr", 0.2519, 0.4858, 0.6221], ["O", 0.175, 0.7821, 0.2271], ["O", 0.0316, 0.1035, 0.3893], ["N", 0.6055, 0.7161, 0.4013], ["Zr", 0.9876, 0.0082, 0.7007], ["O", 0.0269, 0.1719, 0.7872], ["O", 0.4334, 0.2322, 0.4113], ["Zr", 0.7446, 0.7802, 0.7573], ["O", 0.175, 0.0611, 0.1484], ["O", 0.3634, 0.7059, 0.4001], ["O", 0.2295, 0.3736, 0.757], ["Zr", 0.6052, 0.765, 0.2151], ["O", 0.1374, 0.6264, 0.6603], ["O", 0.663, 0.4371, 0.6627], ["N", 0.777, 0.8067, 0.1947], ["O", 0.6931, 0.2012, 0.281], ["Zr", 0.8334, 0.939, 0.087], ["O", 0.1681, 0.2692, 0.3188], ["O", 0.663, 0.2009, 0.513], ["O", 0.8856, 0.3323, 0.4901], ["La", 0.3406, 0.2884, 0.2008], ["O", 0.4563, 0.9318, 0.9391], ["O", 0.0859, 0.3003, 0.0562], ["La", 0.3609, 0.7827, 0.8311], ["O", 0.9932, 0.6068, 0.0848], ["O", 0.1291, 0.4778, 0.2225], ["Zr", 0.5607, 0.0957, 0.3519], ["O", 0.3648, 0.5825, 0.7375], ["O", 0.512, 0.9129, 0.3005], ["O", 0.5084, 0.0215, 0.5138], ["O", 0.6309, 0.8553, 0.6078], ["O", 0.0365, 0.9259, 0.8485], ["O", 0.6119, 0.5789, 0.2028], ["Zr", 0.8435, 0.1692, 0.3929], ["O", 0.471, 0.1236, 0.1914], ["O", 0.4725, 0.7285, 0.0894], ["N", 0.6629, 0.0982, 0.7642], ["O", 0.4187, 0.4789, 0.5221], ["O", 0.6912, 0.0573, 0.0778], ["Zr", 0.5345, 0.5355, 0.7533], ["Zr", 0.6903, 0.0323, 0.5996], ["Zr", 0.7955, 0.5008, 0.5339], ["Zr", 0.9616, 0.2925, 0.6547], ["N", 0.3219, 0.4022, 0.0108], ["La", 0.1844, 0.7871, 0.5238], ["Zr", 0.1092, 0.7433, 0.0514], ["O", 0.9049, 0.0479, 0.231], ["Zr", 0.0096, 0.5859, 0.7878], ["O", 0.014, 0.436, 0.8914], ["Zr", 0.6377, 0.2403, 0.1049], ["O", 0.1312, 0.9803, 0.6069], ["La", 0.8355, 0.5113, 0.1847], ["O", 0.5793, 0.7055, 0.7894], ["O", 0.6429, 0.4453, 0.4314], ["Zr", 0.3507, 0.2862, 0.8659], ["N", 0.924, 0.3174, 0.2675], ["O", 0.5517, 0.4884, 0.9204], ["O", 0.2362, 0.9635, 0.371], ["O", 0.3845, 0.5062, 0.256], ["O", 0.8833, 0.1305, 0.5906], ["O", 0.1194, 0.3317, 0.5505], ["Zr", 0.6031, 0.023, 0.9206], ["O", 0.7402, 0.0068, 0.415], ["O", 0.0122, 0.8901, 0.0982], ["O", 0.1725, 0.5457, 0.4416], ["Zr", 0.0705, 0.9412, 0.2843], ["Zr", 0.1247, 0.0347, 0.9627], ["La", 0.2225, 0.1334, 0.4844], ["O", 0.2281, 0.8758, 0.9837], ["O", 0.2622, 0.1357, 0.9063], ["O", 0.7864, 0.3282, 0.0368], ["O", 0.5308, 0.3726, 0.1489], ["Zr", 0.6395, 0.2735, 0.8011]]}, "structure_after_r2scan": {"lattice_angstrom": [[10.815, -0.231, 0.195], [-0.231, 11.382, -0.341], [0.195, -0.341, 11.378]], "sites_fractional": [["N", 0.4688, 0.3128, 0.7295], ["Zr", 0.1415, 0.4837, 0.0346], ["Zr", 0.5296, 0.5228, 0.3633], ["Zr", 0.0561, 0.4028, 0.3761], ["O", 0.9394, 0.4833, 0.6674], ["O", 0.9658, 0.1148, 0.0062], ["O", 0.8461, 0.92, 0.6551], ["Zr", 0.2304, 0.6316, 0.2865], ["La", 0.3603, 0.9177, 0.1575], ["Zr", 0.4647, 0.5197, 0.0801], ["O", 0.008, 0.8486, 0.4133], ["O", 0.1644, 0.6397, 0.904], ["Zr", 0.5391, 0.3202, 0.5498], ["Zr", 0.4778, 0.8278, 0.4926], ["O", 0.8889, 0.5581, 0.3898], ["O", 0.8925, 0.703, 0.827], ["O", 0.7507, 0.8979, 0.9119], ["O", 0.2518, 0.6243, 0.1016], ["Zr", 0.0227, 0.1917, 0.1883], ["O", 0.7983, 0.6705, 0.6047], ["Zr", 0.9343, 0.2751, 0.9356], ["La", 0.8042, 0.7937, 0.4429], ["O", 0.3587, 0.817, 0.6345], ["O", 0.8238, 0.3016, 0.7965], ["N", 0.5503, 0.2003, 0.968], ["Zr", 0.2496, 0.4949, 0.6026], ["O", 0.1583, 0.7917, 0.219], ["O", 0.0285, 0.1167, 0.3766], ["N", 0.5849, 0.691, 0.4029], ["Zr", 0.9963, 0.032, 0.6913], ["O", 0.0327, 0.1911, 0.7837], ["O", 0.442, 0.2127, 0.434], ["Zr", 0.7563, 0.7854, 0.7547], ["O", 0.1743, 0.066, 0.1392], ["O", 0.318, 0.7536, 0.4031], ["O", 0.1911, 0.3856, 0.7346], ["Zr", 0.605, 0.744, 0.2222], ["O", 0.1467, 0.6373, 0.6698], ["O", 0.6637, 0.4429, 0.662], ["N", 0.7776, 0.8036, 0.1994], ["O", 0.6886, 0.1912, 0.295], ["Zr", 0.8253, 0.9319, 0.0879], ["O", 0.1745, 0.2832, 0.2869], ["O", 0.6673, 0.1959, 0.5275], ["O", 0.8951, 0.3413, 0.4998], ["La", 0.3278, 0.2396, 0.1261], ["O", 0.4611, 0.917, 0.9503], ["O", 0.0759, 0.3146, 0.0625], ["La", 0.3582, 0.7659, 0.8292], ["O", 0.9838, 0.607, 0.0642], ["O", 0.0942, 0.5033, 0.2274], ["Zr", 0.5576, 0.0801, 0.3605], ["O", 0.3748, 0.5645, 0.7344], ["O", 0.5181, 0.8967, 0.3038], ["O", 0.5074, 0.006, 0.5193], ["O", 0.6336, 0.8479, 0.604], ["O", 0.0683, 0.9366, 0.8121], ["O", 0.6298, 0.5598, 0.1999], ["Zr", 0.8423, 0.1767, 0.4045], ["O", 0.4647, 0.1059, 0.2044], ["O", 0.4861, 0.7047, 0.0905], ["N", 0.652, 0.0941, 0.7696], ["O", 0.4158, 0.4592, 0.5077], ["O", 0.692, 0.0557, 0.0853], ["Zr", 0.5458, 0.5293, 0.7719], ["Zr", 0.6861, 0.0275, 0.6039], ["Zr", 0.8047, 0.5024, 0.5394], ["Zr", 0.9756, 0.3091, 0.6608], ["N", 0.3189, 0.4096, 0.9901], ["La", 0.1648, 0.8022, 0.547], ["Zr", 0.1058, 0.7444, 0.0509], ["O", 0.9062, 0.0426, 0.2203], ["Zr", 0.0189, 0.5885, 0.7992], ["O", 0.0142, 0.4369, 0.8956], ["Zr", 0.6403, 0.2333, 0.1253], ["O", 0.1405, 0.0121, 0.588], ["La", 0.8502, 0.5042, 0.1908], ["O", 0.5902, 0.7008, 0.795], ["O", 0.6556, 0.4259, 0.4352], ["Zr", 0.3071, 0.3046, 0.8353], ["N", 0.9184, 0.3089, 0.2776], ["O", 0.5734, 0.4798, 0.9313], ["O", 0.2367, 0.9849, 0.3415], ["O", 0.3798, 0.5347, 0.2594], ["O", 0.8972, 0.1462, 0.5918], ["O", 0.1327, 0.3411, 0.5303], ["Zr", 0.6049, 0.0202, 0.9277], ["O", 0.7471, 0.0064, 0.4231], ["O", 0.0073, 0.892, 0.0677], ["O", 0.1728, 0.553, 0.4441], ["Zr", 0.0646, 0.9489, 0.2838], ["Zr", 0.1274, 0.0203, 0.9589], ["La", 0.2283, 0.1543, 0.4578], ["O", 0.2299, 0.8707, 0.9815], ["O", 0.2549, 0.155, 0.9188], ["O", 0.7905, 0.3205, 0.053], ["O", 0.5114, 0.3607, 0.1661], ["Zr", 0.6306, 0.2659, 0.8212]]}, "run_times": ["r²SCAN and HSE06 on the channel's crystal in our DFT code (4 atoms): 11 s on 16 vCPUs (Intel Xeon).", "melt, quench and vibrations of the glass with PET-MAD, 6 runs (98 atoms): 2,996 to 3,980 s each on 4 vCPUs (AMD EPYC).", "r²SCAN relaxation of the glass in our DFT code, 6 runs (98 atoms): 224 to 874 s each on 16 vCPUs (Intel Xeon).", "levels of the glass in our DFT code, once with HSE06 and twice with dielectric-dependent PBE0, 6 runs (98 atoms): 295 to 595 s each on 16 vCPUs (Intel Xeon).", "melt and quench of the insulator on the channel with PET-MAD, 10 runs (275 atoms): 1,145 to 1,849 s each on 16 vCPUs (AMD EPYC).", "r²SCAN relaxation of the stack in our DFT code, 10 runs (365 atoms): 373 to 1,210 s each on 16 vCPUs (Intel Xeon)."]}